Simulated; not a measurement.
{"formula": "Zr3Cu4Zn4", "space_group": "Immm", "property": "Bader charges", "method": {"name": "r²SCAN, with Bader's analysis of the density", "program": "our DFT code", "known_error": "In our tests on over 100 crystals, our DFT code's and VASP's mean charges of an element differed by 0.01 e in the median, and by about 0.3 e at most, in perchlorates, where our DFT code's match a calculation with all the electrons."}, "notes": ["Sites are numbered by element in the order of the structure's list, and are given only where an element's atoms differ by 0.05 e or more.", "A Bader charge is not an oxidation state: in a salt it's usually smaller, and in an alloy it also counts how the atoms share the space.", "Our own script averages the atoms' charges, and gives any maximum of the density on a bond between two like atoms of a non-metal or metalloid to those atoms.", "Electrons between the atoms, as in an electride, count as an atom's unless the density has a maximum there."], "values": {"mean_charges_e": {"Zr": 1.34, "Cu": -0.69, "Zn": -0.32}, "charges_of_unlike_sites_e": {"Cu1": -0.73, "Cu2": -0.65, "Zn1": -0.07, "Zn2": -0.57}, "mean_basin_volumes_Å3": {"Zr": 14.9, "Cu": 15.9, "Zn": 15.3}}, "structure": {"cell": {"a": 2.966, "b": 4.267, "c": 26.798}, "sites": [["Zr", "2a", 0, 0, 0], ["Zr", "4j", 0.5, 0, 0.3597], ["Cu", "4i", 0, 0, 0.4537], ["Cu", "4j", 0.5, 0, 0.1855], ["Zn", "4i", 0, 0, 0.2628], ["Zn", "4j", 0.5, 0, 0.0933]], "relaxed_in": "r²SCAN", "starting_structure": "a calculated one from the Alexandria database"}, "ground_state": {"method": "r²SCAN", "program": "our DFT code", "energy_above_hull_meV_per_atom": 81, "magnetic_order": "none"}, "run_times": {"this_property": ["Our DFT code, r²SCAN single point with Bader charges (11 atoms, 720 k-points): 20 s on 16 vCPUs (AMD EPYC)."]}}